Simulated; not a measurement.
{"formula": "NH4VO3", "space_group": "Pbcm", "property": "orbital make-up of the electronic states", "method": {"name": "r²SCAN+rVV10, with Löwdin's projections of the states", "program": "our DFT code", "known_error": "In our tests on 61 crystals, our DFT code and VASP agreed within 0.05 eV on a centre and 1 point on a share nine times in ten, but another choice of orbitals often changes a share by 10 to 60% of itself, and typically moves a centre by 0.1 eV, or by 0.3 for an early metal's d and 0.7 for a metal's p."}, "notes": ["Our DFT code projects the states on free atoms' orbitals, made orthogonal by Löwdin's method, and our own script averages over energy, so counts and shares are approximate.", "A shell's centre is the mean energy of the middle 80% of its filled states, over all its element's atoms, and its marks are the means around their 10% and 90% points. Its count includes its share of the bonds, so a formally empty shell has one too.", "What a shell has below the lowest energy that is counted, as in the 2s bands of N, O and F, is left out, so its count can be short.", "Energies are from the valence-band top, and states are counted down to −12 eV. A shell may have gaps between its marks, so its centre is a mean and needn't be a level. Weight in a distant band can pull a mark far out, and the centre too.", "The shares of the highest filled and the lowest empty state are means over any states that are degenerate with them. Those within 0.3 eV can differ, since a flatter band nearby can outweigh that state.", "The rest of the states lies in shells that aren't named, such as most elements' outer s, or in no orbital, as between the atoms. Most metals' empty p shells aren't projected on, so their neighbours' counts and shares take in part of that weight.", "The remaining notes are on the crystal's structure and ground state.", "In our tests on thirteen oxides of pentavalent V, the gap in r²SCAN was from 13% narrower than the measured one to 30% wider, and more often wider."], "values": {"filled_shells": {"N 2p": {"electrons_per_atom": 4.2, "centre_eV": -6.77, "lower_mark_eV": -7.0, "upper_mark_eV": -4.9}, "H 1s": {"electrons_per_atom": 0.4, "centre_eV": -6.79, "lower_mark_eV": -7.0, "upper_mark_eV": -6.3}, "V 3d": {"electrons_per_atom": 3.0, "centre_eV": -2.79, "lower_mark_eV": -4.0, "upper_mark_eV": -1.5}, "O 2p": {"electrons_per_atom": 4.8, "centre_eV": -1.81, "lower_mark_eV": -3.7, "upper_mark_eV": -0.3}}, "shares_within_0.3_eV_of_the_valence_band_top_percent": {"O 2p": 95, "N 2p": 2, "V 3d": 1, "the rest": 1}, "shares_within_0.3_eV_of_the_conduction_band_bottom_percent": {"V 3d": 73, "O 2p": 23, "H 1s": 1, "the rest": 3}, "shares_of_the_highest_filled_state_percent": {"O 2p": 96, "N 2p": 2, "the rest": 1}, "shares_of_the_lowest_empty_state_percent": {"V 3d": 74, "O 2p": 22, "the rest": 3}}, "structure": {"cell": {"a": 4.764, "b": 11.743, "c": 5.77}, "sites": [["N", "4d", 0.0616, 0.0853, 0.25], ["H", "4d", 0.1108, 0.5309, 0.25], ["H", "4d", 0.2495, 0.0399, 0.25], ["H", "8e", 0.0558, 0.1367, 0.1067], ["V", "4d", 0.4572, 0.8263, 0.25], ["O", "4c", 0.423, 0.25, 0], ["O", "4d", 0.1147, 0.8291, 0.25], ["O", "4d", 0.4319, 0.4599, 0.25]], "relaxed_in": "r²SCAN+rVV10", "starting_structure": "a calculated one from the Materials Project"}, "ground_state": {"method": "r²SCAN+rVV10", "program": "our DFT code", "energy_above_hull_meV_per_atom": 0, "magnetic_order": "none"}, "run_times": {"this_property": ["Our DFT code, r²SCAN+rVV10 single point with density of states (36 atoms, 90 k-points, 600-point k-mesh for the density of states): 34 s on 16 vCPUs (AMD EPYC)."]}}